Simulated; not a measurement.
{"property": "hyperfine couplings of a paramagnetic defect, as ESR and ENDOR would see them", "host": "monoclinic HfO₂", "formula": "HfO2", "defect": "C on a site of O next to an interstitial Li", "symbol": "C_O–Li_i", "charge": 0, "spin_S": "1/2", "lies_on": "site 1 of O's 2 kinds (4 Hf at a mean 2.20 Å in the crystal)", "method": "Every coupling is calculated by DFT, and not measured, in the plane-wave PAW program VASP 6.6.1 (a patched build), with the tensors as in Szász, Hornos, Marsman and Gali (Phys. Rev. B 88, 075202). Each is under its method's name: the screened hybrid HSE06; DD-PBE0, an unscreened hybrid with a share of 1/ε∞ = 0.22 of exact exchange (with ε∞ from r²SCAN in our DFT code); the meta-GGA r²SCAN; or the GGA PBEsol. With less exact exchange a trapped carrier tends to spread further. The cell has 144 sites, on r²SCAN's lattice from our DFT code, with the Γ point alone, a cutoff of 435 eV and the PAW files C, Hf_sv, Li_sv_GW and O. The starting structure and the spin came from an earlier search over sites, shapes and spins, in r²SCAN and HSE06 in our DFT code. HSE06 relaxed it at that spin, aiming at forces under 0.05 eV/Å. Each method was then made self-consistent at that one structure and spin, from HSE06's orbitals. The contact term includes VASP's perturbative term for the core's polarisation at C and O, which VASP finds with a GGA's potential in every method. It leaves out the frozen core's polarisation at Hf. No quadrupole coupling is given for Hf, as the field gradient there depends too much on the PAW file or on spin–orbit coupling. The calculation is scalar-relativistic, with no spin–orbit coupling, and so has no g shift and no orbital term. It has no vibrations either. Nuclear spins, moments and abundances are from EasySpin's table, after Stone (IAEA INDC(NDS)-0658 and 0650).", "lab_check": "For nuclei other than transition-metal guests' own, the method passed its check against 73 measured couplings of 45 centres: HSE06's median error in a coupling's size was 7%, with 65 within 30%. DD-PBE0's was 7%, r²SCAN's 10% and PBEsol's 19%. HSE06's median error in 16 measured quadrupole couplings' sizes was 8%, and 58 of 71 centres had the point group of their source's model. Signs weren't checked, and many of the measured values were read from abstracts or from others' tables. Another 8 measured centres have no finished calculation.", "known_error": "In tests in HSE06 on a few centres, the largest coupling of the atom with the most spin changed by up to 7% in a cell twice as large (5 centres, in SiC, AlN, Si₃N₄ and HfO₂), by up to 3% with a higher cutoff and finer grids (9 centres), and by under 1% when relaxed further (10). In the first two of those tests, weaker couplings changed by up to 11% and 6%. All of those were at the Γ point. For five more centres in smaller cells of InGaZnO₄, In₂O₃ and ZnO, three of them at a mean-value point, the higher cutoff and finer grids changed none by over 4%. In narrower gaps the spin reaches further, and the errors are larger: for Se⁺ in Si, in PBEsol, 512 sites on a mesh changed the nearest Si's coupling by about 20%, and a weaker one by over a factor of two. Each PAW file was tested on a few small radicals or free ions, against all-electron X2C in PySCF in the same functional, with the coupling's operator by our own code. Each isotope below has VASP's error in a for the worst test with s-like spin, and for the worst with pure p or d spin, whose a comes from polarisation alone, where there was such a test. Those errors are percentages of the all-electron HSE06 value, and a positive one lies on the side away from zero. With p or d spin, much of r²SCAN's and PBEsol's difference from HSE06 in a is this error in the core's treatment, so b and the atoms' spins compare the functionals more fairly. The field gradients weren't tested in that way. Quadrupole couplings of B, Zn, Ga, Ge and In may be somewhat off. Searching 61 defects again, with three times the random moves, found a lower state at 7 of their 183 stable charges (4%).", "definitions": "Couplings are for H = S·A·I, with the state's whole spin S, and include the sign of the isotope's magnetic moment. The isotropic part a is the contact term. The axial part b is half of the dipolar principal value of largest size, so an axial tensor has a + 2b along its axis and a − b across it. At g = 2, 28.0 MHz splits a line by 1 mT. Vzz is the electric field gradient's principal value of largest size, and η is |Vxx − Vyy|/|Vzz|. In the methods other than HSE06, b and Vzz are from the principal values whose axes lie nearest to HSE06's. An atom's spin is the net spin, in electrons, of all the space that is nearer to it than to any other atom, so a vacancy's is shared among its neighbours. The parts by angular momentum are those within its PAW sphere, which misses much of a diffuse orbital and can take in some of a neighbour's. Places are in Å from the defect's middle. They and the axes are in the Cartesian frame of the primitive cell below. A small v is a vacancy.", "notes": ["The quadrupole coupling of Li may be somewhat too large. "], "structure_in_HSE06": {"in_words": "One C lies on a 4-fold site of O, with 1 Li at 2.09 Å, 4 Hf at 2.17 to 2.31 Å and 5 O at 2.64 to 2.79 Å. One Li lies between the sites, with 4 O at 1.83 to 2.16 Å, 1 C at 2.09 Å and 2 Hf at 2.44 to 2.55 Å. Those two atoms are 2.09 Å apart.", "atoms_as_element_x_y_z_spin": ["C -0.92 -0.47 0.18 0.70", "Li 0.92 0.47 -0.18 0.00", "O 1.81 -0.99 -0.82 0.00", "O 1.22 1.54 -1.72 0.00", "O 1.32 -0.08 1.79 0.02", "O 0.77 2.39 0.80 0.00", "Hf -0.54 1.04 1.69 0.00", "Hf -2.60 -1.60 1.12 0.01", "Hf 0.00 -2.09 -1.08 0.00", "Hf -2.19 0.52 -1.48 0.10", "Hf 3.05 0.51 -1.57 0.00", "O -1.60 2.07 -0.05 0.03", "O -3.39 -0.95 -0.76 0.02", "O -0.62 -0.61 -2.51 0.02", "O -1.51 -0.56 2.83 0.02", "O -1.54 -3.23 -0.08 0.01", "O 0.79 -2.72 0.82 0.03", "Hf 2.49 -1.64 1.11 0.00", "Hf 0.01 3.12 -1.05 0.00"]}, "spin_on_all_atoms_by_element": {"HSE06": {"C": 0.7, "Hf": 0.12, "Li": 0.0, "O": 0.19}, "DD-PBE0": {"C": 0.69, "Hf": 0.12, "Li": 0.0, "O": 0.19}, "r²SCAN": {"C": 0.69, "Hf": 0.11, "Li": 0.0, "O": 0.2}, "PBEsol": {"C": 0.64, "Hf": 0.12, "Li": 0.0, "O": 0.24}}, "isotopes": {"¹³C": {"I": "1/2", "γ/2π_MHz/T": 10.708, "natural_abundance_percent": 1.07, "tests_on_radicals": {"with s-like spin": {"all_electron_a_in_HSE06_MHz": 288, "VASP's_error_percent": {"HSE06": 1, "r²SCAN": 9, "PBEsol": 5}}, "with pure p spin": {"all_electron_a_in_HSE06_MHz": 83.2, "VASP's_error_percent": {"HSE06": 5, "r²SCAN": 40, "PBEsol": 19}}, "VASP's_error_in_b_in_HSE06_percent": 3}}, "⁷Li": {"I": "3/2", "γ/2π_MHz/T": 16.548, "Q_barn": -0.04, "natural_abundance_percent": 92.41, "tests_on_radicals": {"with s-like spin": {"all_electron_a_in_HSE06_MHz": 385, "VASP's_error_percent": {"HSE06": -5, "r²SCAN": -7, "PBEsol": -4}}}}, "¹⁷⁷Hf": {"I": "7/2", "γ/2π_MHz/T": 1.728, "Q_barn": 3.37, "natural_abundance_percent": 18.6, "tests_on_radicals": {"with pure d spin": "none", "with s-like spin": {"all_electron_a_in_HSE06_MHz": 511, "VASP's_error_percent": {"HSE06": 10, "r²SCAN": 10, "PBEsol": 12}}, "VASP's_error_in_b_in_HSE06_percent": -7}}, "¹⁷O": {"I": "5/2", "γ/2π_MHz/T": -5.774, "Q_barn": -0.0256, "natural_abundance_percent": 0.038, "tests_on_radicals": {"with s-like spin": {"all_electron_a_in_HSE06_MHz": -275, "VASP's_error_percent": {"HSE06": 3, "r²SCAN": 15, "PBEsol": 6}}, "with pure p spin": {"all_electron_a_in_HSE06_MHz": -58.8, "VASP's_error_percent": {"HSE06": 5, "r²SCAN": 69, "PBEsol": 19}}, "VASP's_error_in_b_in_HSE06_percent": 2}}}, "about_the_shells": "No symmetry was imposed on the runs. The approximate point group has those of the crystal's operations that keep the nearby atoms within 0.07 Å (0.2 Å in a flexible network, if its bonds match), and the main spins and their couplings within 15%, in HSE06 or on a mesh if one was run. Spins and tensors are averaged over it, since the supercell and its k-point often have less symmetry than the defect. Where they split like nuclei by more than that, the group found is too low. A shell is the nuclei of one element that lie about as far from the defect's middle and whose principal values match within about 5% of the largest, by symmetry or by chance. Its values are their mean, and its place, neighbours and axis are those of one of them. Only the defect's own atoms, those with the most spin and the most strongly coupled are given, and none that lies nearly as close to the defect's image in the next cell. The values are for one frozen structure, whose spin can be gathered on fewer atoms than ESR finds. A real centre that hops or tunnels between like distortions shows their average, and one on another of the host's sites may differ.", "approximate_point_group": "C1", "shells": [{"nucleus": "¹³C", "count": 1, "role": "the defect's own and the one with the most spin in HSE06", "place_Å": "-0.92 -0.47 0.18", "neighbours": "1 Li at 2.09 Å and 4 Hf at 2.17 to 2.31 Å", "spin_on_each_atom": {"HSE06": 0.696, "DD-PBE0": 0.692, "r²SCAN": 0.686, "PBEsol": 0.639}, "spin_in_its_sphere_in_HSE06": {"s": 0.016, "p": 0.333}, "isotropic_a_MHz": {"HSE06": 30.2, "DD-PBE0": 29.3, "r²SCAN": 81.3, "PBEsol": 35.0}, "core's_part_of_a_in_HSE06_MHz": -67.2, "axial_b_MHz": {"HSE06": 58.4, "DD-PBE0": 58.3, "r²SCAN": 59.6, "PBEsol": 53.4}, "principal_values_in_HSE06_MHz": [147, -28.8, -27.7], "axis_of_b_in_HSE06": "0.45 -0.52 0.73"}, {"nucleus": "⁷Li", "count": 1, "role": "the defect's own", "place_Å": "0.92 0.47 -0.18", "from_the_nearest_atom_with_the_most_spin_Å": 2.09, "neighbours": "4 O at 1.83 to 2.16 Å, 1 C at 2.09 Å and 2 Hf at 2.44 to 2.55 Å", "spin_on_each_atom": {"HSE06": -0.001, "DD-PBE0": -0.001, "r²SCAN": -0.002, "PBEsol": 0.0}, "spin_in_its_sphere_in_HSE06": {"s": -0.001, "p": -0.001}, "isotropic_a_MHz": {"HSE06": -3.97, "DD-PBE0": -3.86, "PBEsol": -3.01}, "axial_b_MHz": {"HSE06": 1.73, "DD-PBE0": 1.71, "r²SCAN": 1.65, "PBEsol": 1.61}, "principal_values_in_HSE06_MHz": [-6.19, -5.19, -0.52], "axis_of_b_in_HSE06": "0.86 0.48 -0.18", "quadrupole_coupling_eQVzz/h_MHz": {"HSE06": 0.16, "DD-PBE0": 0.16, "r²SCAN": 0.16, "PBEsol": 0.15}}, {"nucleus": "¹⁷⁷Hf", "count": 1, "place_Å": "-2.19 0.52 -1.48", "from_the_nearest_atom_with_the_most_spin_Å": 2.31, "neighbours": "6 O at 2.03 to 2.25 Å and 1 C at 2.31 Å", "spin_on_each_atom": {"HSE06": 0.096, "DD-PBE0": 0.095, "r²SCAN": 0.094, "PBEsol": 0.087}, "spin_in_its_sphere_in_HSE06": {"s": 0.003, "p": 0.01, "d": 0.074}, "isotropic_a_MHz": {"HSE06": 127, "DD-PBE0": 125, "r²SCAN": 120, "PBEsol": 100}, "axial_b_MHz": {"HSE06": 17.8, "DD-PBE0": 17.8, "r²SCAN": 17.3, "PBEsol": 16.9}, "principal_values_in_HSE06_MHz": [162, 110, 108], "axis_of_b_in_HSE06": "0.60 -0.39 0.70"}, {"nucleus": "¹⁷O", "count": 1, "place_Å": "-1.60 2.07 -0.05", "from_the_nearest_atom_with_the_most_spin_Å": 2.64, "neighbours": "4 Hf at 2.16 to 2.28 Å", "spin_on_each_atom": {"HSE06": 0.032, "DD-PBE0": 0.032, "r²SCAN": 0.033, "PBEsol": 0.036}, "spin_in_its_sphere_in_HSE06": {"s": 0.002, "p": 0.024}, "isotropic_a_MHz": {"HSE06": -11.8, "DD-PBE0": -11.5, "r²SCAN": -12.9, "PBEsol": -8.73}, "core's_part_of_a_in_HSE06_MHz": 4.02, "axial_b_MHz": {"HSE06": -5.36, "DD-PBE0": -5.41, "r²SCAN": -5.57, "PBEsol": -5.9}, "principal_values_in_HSE06_MHz": [-22.5, -6.66, -6.25], "axis_of_b_in_HSE06": "-0.41 0.86 -0.31", "quadrupole_coupling_eQVzz/h_MHz": {"HSE06": 0.44, "DD-PBE0": 0.42, "r²SCAN": 0.35, "PBEsol": 0.38}, "η_in_HSE06": 0.91}, {"nucleus": "¹⁷O", "count": 1, "place_Å": "-1.51 -0.56 2.83", "from_the_nearest_atom_with_the_most_spin_Å": 2.72, "neighbours": "4 Hf at 2.12 to 2.28 Å", "spin_on_each_atom": {"HSE06": 0.025, "DD-PBE0": 0.025, "r²SCAN": 0.026, "PBEsol": 0.03}, "spin_in_its_sphere_in_HSE06": {"s": 0.002, "p": 0.018}, "isotropic_a_MHz": {"HSE06": -12.3, "DD-PBE0": -12.2, "r²SCAN": -14.0, "PBEsol": -11.4}, "core's_part_of_a_in_HSE06_MHz": 2.91, "axial_b_MHz": {"HSE06": -3.9, "DD-PBE0": -3.95, "r²SCAN": -4.34, "PBEsol": -4.56}, "principal_values_in_HSE06_MHz": [-20.1, -8.47, -8.34], "axis_of_b_in_HSE06": "-0.38 0.29 0.88", "quadrupole_coupling_eQVzz/h_MHz": {"HSE06": 0.72, "DD-PBE0": 0.71, "r²SCAN": 0.72, "PBEsol": 0.62}, "η_in_HSE06": 0.43}, {"nucleus": "¹⁷O", "count": 1, "place_Å": "0.79 -2.72 0.82", "from_the_nearest_atom_with_the_most_spin_Å": 2.9, "neighbours": "3 Hf at 2.04 to 2.15 Å", "spin_on_each_atom": {"HSE06": 0.031, "DD-PBE0": 0.031, "r²SCAN": 0.032, "PBEsol": 0.035}, "spin_in_its_sphere_in_HSE06": {"s": 0.001, "p": 0.022}, "isotropic_a_MHz": {"HSE06": -9.57, "DD-PBE0": -9.34, "r²SCAN": -11.0, "PBEsol": -7.5}, "core's_part_of_a_in_HSE06_MHz": 3.65, "axial_b_MHz": {"HSE06": -4.66, "DD-PBE0": -4.71, "r²SCAN": -4.99, "PBEsol": -5.13}, "principal_values_in_HSE06_MHz": [-18.9, -4.97, -4.85], "axis_of_b_in_HSE06": "-0.64 0.77 0.04", "quadrupole_coupling_eQVzz/h_MHz": {"HSE06": -0.71, "DD-PBE0": -0.68, "r²SCAN": -0.57, "PBEsol": -0.52}, "η_in_HSE06": 0.92}, {"nucleus": "¹⁷O", "count": 1, "place_Å": "1.32 -0.08 1.79", "from_the_nearest_atom_with_the_most_spin_Å": 2.79, "neighbours": "3 Hf at 2.07 to 2.17 Å and 1 Li at 2.08 Å", "spin_on_each_atom": {"HSE06": 0.019, "DD-PBE0": 0.02, "r²SCAN": 0.021, "PBEsol": 0.024}, "spin_in_its_sphere_in_HSE06": {"s": 0.001, "p": 0.014}, "isotropic_a_MHz": {"HSE06": -8.45, "DD-PBE0": -8.29, "r²SCAN": -9.35, "PBEsol": -6.81}, "core's_part_of_a_in_HSE06_MHz": 2.25, "axial_b_MHz": {"HSE06": -3.1, "DD-PBE0": -3.14, "r²SCAN": -3.41, "PBEsol": -3.6}, "principal_values_in_HSE06_MHz": [-14.7, -5.42, -5.29], "axis_of_b_in_HSE06": "0.78 0.34 0.53", "quadrupole_coupling_eQVzz/h_MHz": {"HSE06": 1.32, "DD-PBE0": 1.28, "r²SCAN": 1.1, "PBEsol": 1.06}, "η_in_HSE06": 0.52}, {"nucleus": "¹⁷O", "count": 1, "place_Å": "-0.62 -0.61 -2.51", "from_the_nearest_atom_with_the_most_spin_Å": 2.71, "neighbours": "4 Hf at 2.15 to 2.22 Å", "spin_on_each_atom": {"HSE06": 0.021, "DD-PBE0": 0.021, "r²SCAN": 0.023, "PBEsol": 0.027}, "spin_in_its_sphere_in_HSE06": {"s": 0.001, "p": 0.015}, "isotropic_a_MHz": {"HSE06": -6.47, "DD-PBE0": -6.33, "r²SCAN": -7.79, "PBEsol": -5.21}, "core's_part_of_a_in_HSE06_MHz": 2.57, "axial_b_MHz": {"HSE06": -3.62, "DD-PBE0": -3.67, "r²SCAN": -3.97, "PBEsol": -4.37}, "principal_values_in_HSE06_MHz": [-13.7, -2.93, -2.76], "axis_of_b_in_HSE06": "0.13 -0.08 0.99", "quadrupole_coupling_eQVzz/h_MHz": {"HSE06": -0.69, "DD-PBE0": -0.69, "r²SCAN": -0.67, "PBEsol": -0.62}, "η_in_HSE06": 0.65}], "agreement_between_methods": {"about": "Each is against HSE06. The overlap is 1 − Σ|s − s′|/Σ(|s| + |s′|) over all atoms, and is 1 where their spins are the same. The counts and the mean are over the shells above that have a principal value of 5 MHz or more in HSE06, and the mean is of the changes' sizes, in the principal value whose axis lies nearest to that of HSE06's largest. DD-PBE0 has nearly HSE06's share of exact exchange in this host, so their agreement is little test.", "DD-PBE0": {"overlap_of_the_atoms'_spins": 1.0, "shells_with_the_same_sign_of_a": "8 of 8", "same_strongest_shell": true, "mean_change_in_the_largest_principal_value_percent": 1}, "r²SCAN": {"overlap_of_the_atoms'_spins": 0.98, "shells_with_the_same_sign_of_a": "7 of 7", "same_strongest_shell": false, "mean_change_in_the_largest_principal_value_percent": 14}, "PBEsol": {"overlap_of_the_atoms'_spins": 0.93, "shells_with_the_same_sign_of_a": "8 of 8", "same_strongest_shell": false, "mean_change_in_the_largest_principal_value_percent": 8}}, "host_crystal": {"space_group": "P2_1/c", "primitive_cell_Å": ["5.1136 0.0000 -0.0068", "0.0000 5.1816 0.0000", "-0.8647 0.0000 5.2237"], "supercell_matrix": [[-1, 2, -1], [1, 2, 1], [2, -1, -1]], "nearest_image_Å": 12.4}, "run_times": ["a rough start in PBEsol or PBEsol+U, an HSE06 relaxation, and the couplings in HSE06 and then in the three other methods, in VASP (145 atoms): 7,783 s on 16 vCPUs (AMD EPYC)."]}